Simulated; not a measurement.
{"formula": "KLiMn2Si4O12", "space_group": "C2/m", "property": "Bader charges", "method": {"name": "r²SCAN+U (U = 1.7 eV on Mn), with Bader's analysis of the density", "program": "our DFT code", "known_error": "In our tests on over 100 crystals, our DFT code's and VASP's mean charges of an element differed by 0.01 e in the median, and by about 0.3 e at most, in perchlorates, where our DFT code's match a calculation with all the electrons."}, "notes": ["Sites are numbered by element in the order of the structure's list, and are given only where an element's atoms differ by 0.05 e or more.", "A Bader charge is not an oxidation state: in a salt it's usually smaller, and in an alloy it also counts how the atoms share the space.", "Our own script averages the atoms' charges, and gives any maximum of the density on a bond between two like atoms of a non-metal or metalloid to those atoms.", "The remaining notes are on the crystal's structure and ground state.", "In our tests on oxides, the gap in r²SCAN with a U missed measured ones by 0.5 eV on average, and was about as often too wide as too narrow.", "r²SCAN+U can choose the wrong magnetic order, or give one to a crystal that really has none."], "values": {"mean_charges_e": {"K": 0.91, "Li": 0.91, "Mn": 1.81, "Si": 3.34, "O": -1.57}, "charges_of_unlike_sites_e": {"O1": -1.17, "O2": -1.69, "O3": -1.58, "O4": -1.69}, "mean_basin_volumes_Å3": {"K": 20.4, "Li": 3.0, "Mn": 8.0, "Si": 2.8, "O": 15.5}}, "structure": {"cell": {"a": 5.296, "b": 8.93, "c": 10.081, "beta": 97.83}, "sites": [["K", "2a", 0, 0, 0], ["Li", "2d", 0, 0.5, 0.5], ["Mn", "4h", 0, 0.1528, 0.5], ["Si", "8j", 0.0621, 0.3296, 0.2268], ["O", "4i", 0.1098, 0, 0.3969], ["O", "4i", 0.4528, 0, 0.8318], ["O", "8j", 0.106, 0.3212, 0.386], ["O", "8j", 0.2043, 0.2495, 0.8395]], "relaxed_in": "r²SCAN+U (U = 1.7 eV on Mn)", "starting_structure": "a measured one from the Crystallography Open Database"}, "ground_state": {"method": "r²SCAN+U", "program": "our DFT code", "energy_above_hull_meV_per_atom": 0, "magnetic_order": "antiferromagnetic"}, "run_times": {"this_property": ["Our DFT code, r²SCAN+U single point with Bader charges (20 atoms, 192 k-points, spin-polarised): 57 s on 16 vCPUs (AMD EPYC)."]}}